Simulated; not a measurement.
{"film": "CuAl", "face": "η₂-CuAl(001)", "precursor": "Cu(dmap)2", "co_reactants": ["Al(CH3)3", "H2"], "abbreviations": {"Hdmap": "1-dimethylamino-2-propanol, C5H13NO", "dmap": "1-dimethylamino-2-propoxide, C5H12NO"}, "about": "A calculated cycle of thermal atomic layer deposition (ALD), in growth on one face of the film itself, so it says nothing of nucleation on another material. Its values are calculated, and use a measurement only where they say so. The precursor and the process may never have been tried, and volatility wasn't calculated. * marks an adsorbed species, (g) a gas and (s) a solid. Formulas show which atoms are joined, and no multiple bonds.", "caveat": "In rev-vdW-DF2's tests of this slab with Cl, CO and an adatom, a finer k-mesh than the energies' moved an energy of adsorption by up to 0.02 eV (1.6%), a wider cell (where the site was the same) by 0.01 eV (1.1%), and more held layers by 0.05 eV (3.6%), where the percentages are of those energies' mean size. The film is taken to be this form of the crystal, though it may grow in another, or be amorphous.", "series": ["Thermal ALD on η₂-CuAl(001) with Al(CH3)3 and then H2, in which the metal's precursor changes", "Thermal ALD on η₂-CuAl(001) from Cu(dmap)2, in which the co-reactant changes", "Thermal ALD from Cu(dmap)2 and Al(CH3)3 and then H2, in which the film or its face changes"], "conditions": "Cu(dmap)2 at 10 Pa for 2 s, then Al(CH3)3 at 100 Pa for 10 s, then H2 at 100 Pa for 10 s, each followed by 5 s in vacuum. Single Al(CH3)3 units are in equilibrium with larger molecules, which are taken to land as such units with no barrier.", "method": {"slab": "The slab was cut from the crystal at rev-vdW-DF2's lattice (a = 12.064, b = 4.085, c = 6.914 Å), and is 11.3 Å thick, with its lowest 70% of atoms held and Al and Cu outermost. That cell is monoclinic, with β = 124.9°. In rev-vdW-DF2 it had the lowest surface energy of 43 endings of 6 low-index faces that aren't polar, each in its smallest cell, at chemical potentials midway between those of the film's equilibria with its two neighbouring solids.", "dft": "Plane-wave PAW DFT in our DFT code. Each adsorbed fragment and each step was calculated alone on a slab about 11 to 14 Å wide. Learned potentials proposed poses and paths, and rev-vdW-DF2 gave the structures and the adsorbates' harmonic vibrations. r²SCAN+rVV10, optB88-vdW and RPBE are single points on those. optB88-vdW is close kin to rev-vdW-DF2, so their agreement shows little. RPBE has no dispersion, and can leave a molecule unbound on those structures, which acts as a false barrier to its landing, so its kinetics means little for bulky precursors.", "network": "The steps were listed by rule: the loss of each ligand, the scissions of small fragments, chosen transfers of H and of ligands, and the ways to volatile products. A step outside that list may be faster. A metal complex or silane that any of our cycles doses is taken only in the pose in which it lands, even where a step makes it on the face. Some have a form that is lower by 0.2 to about 2 eV, so such a step can be far too slow. A larger ligand breaks down only by the one or two routes that a rough search with the learned potential PET-MAD found easiest, and takes H in one order. That choice matters: for one Ru precursor, adding other cycles' carbon fragments cut the growth 7 to 600 times, and the precursor's own deposition thousands of times. The co-reactant by itself runs on all this cycle's steps, which depend on the precursor's ligands, so its own deposit, and whether growth counts as self-limited, can differ greatly between cycles on one face.", "rates": "Harmonic transition-state theory, on the adsorbates' own modes less a saddle's lowest, with those under 50 cm⁻¹ raised to that, and ideal gases with their full entropy. There's no tunnelling, and equivalent paths count once. Diffusion and a molecule's landing in its adsorbed state are assumed to have no barrier. An atom joins or leaves a solid, with no barrier, as a bare adatom. On a flat face a lone one usually lies well above the solid, so the last ligand may leave more easily at a real step or island. A metal atom can also do so with one of the face's O, as at a kink, and in a further run with one halogen. Either can give etching, which may or may not be real. Where DFT's layers of a compound film's own elements, or of Al or Zn, gather into islands, atoms also pass straight between those and the solids, which can speed etching as well as growth, though a step's values are a lone adatom's. Other atoms first have to leave theirs.", "simulation": "Our own mean-field rate equations, with 15 sites a nm² and nothing fitted to measurements, ran from the clean face for up to 100 cycles. Residues can go on building up for thousands, so even a growth that isn't marked as still changing may later fall, or stop. By-products never return, one with a metal, Si or B but no C or H leaves no faster than its vapour pressure in that functional allows (where it isn't also a reactant, and the calculated solids and 100 Pa of O2 can make it up; RPBE's is often many powers of ten above the others', and can give false etching), and the face keeps its structure. In a cycle, residues stay on top and block the face, and a solid that their chemical potentials favour is only noted. The precursor was also run by itself, on the steps that all its cycles on this face share, and once more with its metal's carbides, nitrides, oxides and phosphides free to grow and one atomic layer of the film within reach. Any carbon of its own can also become graphite, with no barrier, in a third such run, and in no other. In those three its own O, and its N except on a nitride, are crowded as its other fragments are. No other solid has a surface of its own, so the model can miss the growth of an oxide that ends a real window. The cycles ended sooner only where they repeated exactly, or were very slow to integrate. Any others are marked as still changing if their deposit varied by over 5% plus 0.005 atoms a nm² in the last 30, unless they swing. A swing's mean can depend on the time steps. The metal and each calculated compound of the film's two elements can grow, with no barrier to nucleation or to mixing, though a bare metal atom reaches a compound only through its pure solid, and one atomic layer of the earlier film can react in each cycle, or in the whole of a reactant's run by itself. Many windows rest on that depth. Bare foreign adatoms that are under 1e-20 a site name no solid, unless the face also holds islands of them, or bare carbon chains.", "crowding": "A fragment's binding weakens as in DFT's layers of it, or of one with the same two or more atoms other than H, and steeply beyond the densest, which a small cell can make too sharp for a large ligand. Any other, and NH3, is raised by the layer's spreading pressure times its van der Waals footprint, and if it's volatile by at most its binding. Any attraction in DFT's layers is left out, unless single atoms gather into islands. A gas with a calculated vapour pressure counts as volatile above 1e-4 Pa, a sharp switch that can itself start or stop the growth. Only this cycle's own layers lend their curves, so another cycle on this face may crowd the same fragment differently. A molecule that may lie on top of the layer takes almost no room, so one that evaporates slowly can pile up past a layer. A metal complex's saddle is raised as its reactants are, and any other by the mean of its two sides. There are no hydrogen bonds between unlike species, so NH3 and H2O are hindered too much. In 5678 of our rev-vdW-DF2 calculations of a fragment or a saddle in a layer of another, made after this rule was chosen, the mean rise was 0.52 eV, and 0.80 eV by this rule, whose mean error was 0.50 eV (77% of the rises' mean size). 40% of those layers were of O, CO, Cl or F, and 75% on pure metals. A full layer can jam, since a step's products need their whole size in it, which can give a false lack of growth. Growth can be very sensitive to those sizes: making one residue 7% smaller cut one cycle's a hundredfold, and giving fragments that differ only in H their own sizes, in place of one, moved some onsets by over 200 K, in several functionals alike. The model also assumes that H crowds only H, that bare metal atoms crowd only each other, that a co-reactant's own O, N, halogen, Si, B, Al or Zn species crowd only each other (but for O beside a halide or oxide precursor), and that all the rest crowd each other. In DFT's layers those groups do crowd each other. The assumption stands in for a real layer's defects and for reactions on top of it, so the groups' amounts can add up to more than a real face holds. One further run has a single group. Where a layer was calculated in two cells, and its lone fragment binds more strongly in the wider one than in the narrower, that gain is left out, as is any smaller repulsion."}, "checks_against_measurements": ["This model missed our pass mark against published processes (70% of each outcome right, and temperatures within 50 K, better than guessing their median and 75% in order). So did an earlier version, whose cases guided its changes. It ran at its own doses, on flat faces, and is fitted to no case, but wasn't built blind to any. Growth counted, self-limited or not, at any temperature that the paper tried, unless one foreign solid stayed favoured. The figures are rev-vdW-DF2's. Its new cases are too few for a pass. Of 6 processes that grew the metal, it grew it in 3, but all of those are just old cases with one more dose. In 6 that grew an oxide or a nitride, it grew no metal, but nothing else either. For 7 precursors, its temperatures of decomposition were a mean 219 K from the published ones (42% of the absolute temperature; +162 K with its sign), or 120 K (23%; +40 K) if their carbon can become graphite, against 85 K for guessing their median. Many of the published ones are only upper bounds, and one is disputed. On the old cases, which are no test of the changes, it grew the metal in 19 of the 24 that did (RPBE in 4, and rev-vdW-DF2 in 2 if every adsorbate crowds every other), and wrongly in 3 of the 11 that didn't. It was off by 78 K (16%; +58 K) in 18 lowest reported temperatures of growth, against 47 K for guessing, and by 267 K (50%; +255 K) in 8 of decomposition, or 126 K (24%; +37 K) with graphite, against 86 K. Temperatures outside 50 to 650 °C count as those ends, and without graphite 9 of the 15 precursors didn't decompose below 650 °C. Most of the processes that grew the metal burn the ligands of Ru, Rh or Ir, and none confirms the model's growth from a chloride, or of a silicide or an aluminide.", "The model also missed our pass mark on published processes for Co, Cu, Ni, Pt, W and four nitrides, with no silicide or aluminide among them. They were listed beforehand, but the model was then changed after runs on closely related cycles, and a few weren't calculated. In rev-vdW-DF2 it grew the metal in 13 of 15 that did (7 if every adsorbate crowds every other, and 4 in RPBE), though two of those were only a Cu precursor's own decomposition. The count stayed at 13 until more of nitrogen's steps were added, which made it 14, but that came after these results had been seen, so the gain is no test. It grew the metal in just 2 of 12 more that had been set aside as poorer tests. It grew a conducting nitride in 2 of 10 that did, and only from 450 °C. Of 28 that gave an oxide, another nitride or nothing, it wrongly grew the conductor in 11 (4 with that crowding), and nothing in 14. With O₂ or O₃ as the only co-reactant, all 12 processes of Co, Cu, Ni and W really gave oxides, but it gave the metal in 7. It was off by a mean 122 K (23% of the absolute temperature; +89 K with its sign) in 11 lowest reported temperatures of growth, most of all on the nitrides, against 79 K for guessing their median. In 11 temperatures of decomposition, many only bounds and none on Cu or Ni, it was off by 264 K (51%; +264 K), or 135 K (26%; +84 K) with graphite, against 66 K. Those figures count as 650 °C the 2 that didn't grow below that, and the 7 that didn't decompose (1 with graphite).", "Against the tabulated enthalpies of 26 whole reactions of 12 precursors (halides, carbonyls and RuO₄), for each molecule of precursor, the mean absolute error was 1.57 eV (47% of the mean size) in rev-vdW-DF2, 1.59 (47%) in r²SCAN+rVV10, 1.94 (57%) in optB88-vdW and 1.76 (52%) in RPBE. Every one was too far uphill in every method, so the methods' spread doesn't show this error. VASP repeated three of them in all but RPBE, and was a further 0.05 to 0.36 eV uphill (2% to 13% of the error). In rev-vdW-DF2, 93 differences between them of over 0.3 eV (5.1 on average) were 15% off, and 95% had the right sign. So rev-vdW-DF2 missed our pass mark (0.5 eV and 15%). For 3 that burn two precursors' ligands, the mean absolute error was 5.53 eV (8.9% of the mean size) in rev-vdW-DF2, 4.46 (7.1%) in r²SCAN+rVV10, 5.67 (9.1%) in optB88-vdW and 4.88 (7.8%) in RPBE. So rev-vdW-DF2 missed our pass mark (the same).", "Against 15 barriers of small molecules on Ru, Rh, Ir and NiAl, derived from measurements (three are those of functionals that match molecular beams, one of them RPBE), the mean absolute error was 0.41 eV (46% of the mean size) in rev-vdW-DF2, 0.50 (55%) in r²SCAN+rVV10, 0.35 (39%) in optB88-vdW and 0.16 (18%) in RPBE. On average rev-vdW-DF2 put the 7 from the gas 0.56 eV (77%) too low, the 5 splittings on the surface 0.29 eV (31%) too low and the 3 recombinations 0.28 eV (22%) too high. In rev-vdW-DF2, 29 differences between them of over 0.2 eV (0.87 on average) were 58% off, and 86% had the right sign. So rev-vdW-DF2 missed our pass mark (0.2 eV and 25%, with differences under 50% off and 85% right in sign). RPBE met it. Trends between faces are barely tested. No measured case had a halogen, a precursor or a large ligand, or was on Mo or a silicide.", "Against 9 binding energies of H, O and small molecules on Ru, Rh and Ir, derived from measurements, the mean absolute error was 0.33 eV (29% of the mean size) in rev-vdW-DF2, 0.49 (43%) in r²SCAN+rVV10, 0.33 (29%) in optB88-vdW and 0.29 (25%) in RPBE. In rev-vdW-DF2, all of them were too strong. RPBE's error is mostly that of NH₃ and two alkanes, which it binds too weakly or not at all. In rev-vdW-DF2, 7 differences between them of over 0.2 eV (0.61 on average) were 25% off, and 100% had the right sign. So rev-vdW-DF2 missed our pass mark (0.2 eV and 25%, with differences under 50% off and 85% right in sign). Trends between faces are barely tested. No measured case had a halogen, a precursor or a large ligand, or was on Mo or a compound."], "this_network": {"fragments": 92, "steps": {"with a saddle": 141, "with no saddle on their lowest proposed path": 1}, "layers": 20}, "how_steps_are_given": "Each functional's list is the reaction energy and the barrier (electronic, in eV), and log10 of the rate constant per second at 200, 300 and 400 °C. All are for the bare face, and count from reactants that lie apart, so crowding changes them. A rate is the constant times each reactant's coverage, and a landing's is for one site at its dose's pressure. The bonds and the prefactor are rev-vdW-DF2's, and the prefactor goes with the electronic barrier at 300 °C. The lists of fastest steps rank only scissions, chosen transfers and desorption, and not additions or most other reverse steps, which may be faster.", "cycle": {"simulation": "rev-vdW-DF2's at 150 °C", "outcome": "self-limited growth, off the film's composition, with solid C favoured", "its last cycle's balance for each Cu atom, to two figures, without traces but with side reactions, which an endless supply of gas can make huge": "Cu(dmap)2(g) + 2 Al(CH3)3(g) → 0.96 Cu(s) + 1.9 Al(dmap)(CH3)2(g) + 2 CH3(g)", "route": "One closed route along that cycle's net flows, for one unit of Cu. Others run beside it, so its net reaction needn't be the balance. On balance this route takes up no H2.", "net": {"reaction": "Cu(dmap)2(g) + 2 Al(CH3)3(g) → Cu(s) + 2 Al(dmap)(CH3)2(g) + 2 CH3(g)", "electronic energy, and free energy at 200, 300 and 400 °C with each gas at 1 bar, in eV": {"rev-vdW-DF2": [-1.2, -1.73, -1.82, -1.91], "r²SCAN+rVV10": [-1.63, -2.16, -2.25, -2.34], "optB88-vdW": [-1.3, -1.83, -1.92, -2.01], "RPBE": [-0.95, -1.48, -1.57, -1.66]}, "agreement": "The functionals agree on the sign at 300 °C, where they differ by up to 0.68 eV, or 36% of its mean size.", "by_other_methods": {"about": "Enthalpy at 298 K, partly from measurement. The gases and the solid's free atoms are in each method, in Gaussians, with rev-vdW-DF2's vibrations. The atoms condense by their elements' measured enthalpies of sublimation (CRC Handbook, 2000), and a compound forms from its elements in rev-vdW-DF2. It has no spin–orbit coupling, whose lowering of a heavy atom would put deposition further downhill. No rate or simulation uses it. Against the tabulated enthalpies of 12 reductions of gaseous halides and oxides by H₂, the mean absolute error was 0.46 eV (20% of the mean size) in ωB97M-V, 0.55 (23%) in ωB97M(2) and 0.35 (15%) in CCSD(T). So ωB97M-V missed our pass mark (0.5 eV and 15%). On the 26 reactions by which the slabs' methods were checked, the mean absolute error was 0.72 eV (21% of the mean size) in ωB97M-V, 0.85 (25%) in ωB97M(2) and 0.32 (9.4%) in CCSD(T). On the 3 that burn ligands, the mean absolute error was 1.68 eV (2.7% of the mean size) in ωB97M-V, 1.68 (2.7%) in ωB97M(2) and 0.32 (2.1%) in CCSD(T) (on the 1 that gave a value). No scored case had Rh or Ir.", "enthalpy_at_25_°C_eV": {"ωB97M-V": -1.34, "ωB97M(2)": -1.3}}}, "doses": [{"dose": "Cu(dmap)2", "sum": "Cu(dmap)2(g) + 2 CH3* → Cu(s) + 2 dmap* + 2 CH3(g)", "steps": [{"step": "Cu(dmap)2(g) → Cu(dmap)2*", "rev-vdW-DF2": [-5.0, 0.0, 3.7, 3.7, 3.6], "r²SCAN+rVV10": [-5.22, 0.0, 3.7, 3.7, 3.6], "optB88-vdW": [-5.29, 0.0, 3.7, 3.7, 3.6], "RPBE": [-2.72, 0.0, 3.7, 3.7, 3.6]}, {"step": "Cu(dmap)2* → Cu(dmap)* + dmap*", "rev-vdW-DF2": [-0.71, 0.6, 8.0, 9.1, 9.9], "r²SCAN+rVV10": [-0.54, 0.76, 6.3, 7.7, 8.7], "optB88-vdW": [-0.68, 0.6, 8.0, 9.1, 9.9], "RPBE": [-1.02, 0.03, 13.0, 13.1, 13.1], "bonds_at_the_saddle": "Cu–O 3.07 Å", "log10_prefactor": 14.4}, {"step": "Cu(dmap)* → Cu* + dmap*", "note": "Its top is the highest of several saddles.", "rev-vdW-DF2": [0.02, 0.54, 7.0, 7.9, 8.6], "r²SCAN+rVV10": [0.34, 0.78, 4.3, 5.8, 6.8], "optB88-vdW": [-0.05, 0.46, 7.8, 8.6, 9.2], "RPBE": [0.25, 0.64, 5.8, 7.0, 7.8], "bonds_at_the_saddle": "Cu–N 2.79 Å", "log10_prefactor": 12.7}, {"step": "CH3* → CH3(g)", "times": "2", "rev-vdW-DF2": [2.46, 2.46, -9.4, -5.0, -2.0], "r²SCAN+rVV10": [2.31, 2.31, -7.8, -3.7, -0.9], "optB88-vdW": [2.5, 2.5, -9.7, -5.3, -2.2], "RPBE": [2.09, 2.09, -5.4, -1.8, 0.8], "log10_prefactor": 16.6}, {"step": "Cu* → Cu(s)", "reaction_energy_eV": {"rev-vdW-DF2": -0.56, "r²SCAN+rVV10": -0.84, "optB88-vdW": -0.5, "RPBE": -0.47}}]}, {"dose": "Al(CH3)3", "sum": "2 Al(CH3)3(g) + 2 dmap* → 2 Al(dmap)(CH3)2(g) + 2 CH3*", "steps": [{"step": "Al(CH3)3(g) → Al(CH3)3*", "times": "2", "rev-vdW-DF2": [-1.25, 0.0, 5.0, 4.9, 4.9], "r²SCAN+rVV10": [-1.51, 0.0, 5.0, 4.9, 4.9], "optB88-vdW": [-1.26, 0.0, 5.0, 4.9, 4.9], "RPBE": [-0.37, 0.0, 2.8, 2.4, 2.1]}, {"step": "Al(CH3)3* → Al(CH3)2* + CH3*", "times": "2", "rev-vdW-DF2": [-0.28, 0.05, 12.3, 12.4, 12.4], "r²SCAN+rVV10": [-0.12, 0.11, 11.6, 11.9, 12.0], "optB88-vdW": [-0.32, 0.03, 12.5, 12.6, 12.6], "RPBE": [-0.28, 0.04, 12.4, 12.5, 12.6], "bonds_at_the_saddle": "Al–C 2.78 Å", "log10_prefactor": 12.8}, {"step": "Al(CH3)2* + dmap* → Al(dmap)(CH3)2*", "times": "2", "rev-vdW-DF2": [-0.32, 0.72, 4.5, 5.8, 6.7], "r²SCAN+rVV10": [-0.51, 0.7, 4.7, 6.0, 6.9], "optB88-vdW": [-0.29, 0.7, 4.7, 6.0, 6.9], "RPBE": [-0.14, 0.84, 3.2, 4.7, 5.8], "bonds_at_the_saddle": "Al–O 2.98 Å", "log10_prefactor": 12.1}, {"step": "Al(dmap)(CH3)2* → Al(dmap)(CH3)2(g)", "times": "2", "rev-vdW-DF2": [1.91, 1.91, -0.1, 3.3, 5.6], "r²SCAN+rVV10": [2.15, 2.15, -2.8, 1.1, 3.8], "optB88-vdW": [1.99, 1.99, -1.0, 2.5, 5.0], "RPBE": [0.21, 0.21, 13.0, 13.1, 13.1], "log10_prefactor": 20.0}]}]}, "competing_reactions": {"fastest_steps_of_each_reactant_and_ligand": {"Cu(dmap)2*": [{"step": "Cu(dmap)2* → Cu(dmap)* + dmap*", "values": "as above"}, {"step": "Cu(dmap)2* → Cu(CH3N(CH3)CH2C(CH3)O)(dmap)* + H*", "rev-vdW-DF2": [0.67, 1.88, -3.3, -0.2, 2.0], "r²SCAN+rVV10": [0.83, 2.11, -5.8, -2.3, 0.3], "optB88-vdW": [0.63, 1.87, -3.2, -0.1, 2.1], "RPBE": [0.85, -0.6, 2.0, 3.9], "bonds_at_the_saddle": "C–H 2.09 Å", "log10_prefactor": 16.3}, {"step": "Cu(dmap)2* + H* → Cu(dmap)* + Hdmap*", "rev-vdW-DF2": [0.37, 1.91, -4.7, -1.3, 1.2], "r²SCAN+rVV10": [0.43, 2.01, -5.8, -2.1, 0.4], "optB88-vdW": [0.58, 2.07, -6.5, -2.7, -0.1], "RPBE": [-0.07, 1.5, -0.4, 2.3, 4.2], "bonds_at_the_saddle": "Cu–O 2.47 Å, O–H 1.29 Å", "log10_prefactor": 15.5}, {"step": "Cu(dmap)2* → Cu(dmap)2(g)", "rev-vdW-DF2": [5.0, 5.0, -32.7, -23.6, -17.2], "r²SCAN+rVV10": [5.22, 5.22, -35.0, -25.5, -18.9], "optB88-vdW": [5.29, 5.29, -35.7, -26.1, -19.4], "RPBE": [2.72, 2.72, -8.4, -3.5, -0.1], "log10_prefactor": 20.4}], "Al(CH3)3*": [{"step": "Al(CH3)3* → Al(CH3)2* + CH3*", "values": "as above"}, {"step": "Al(CH3)3* → Al(CH3)3(g)", "rev-vdW-DF2": [1.25, 1.25, 5.7, 7.9, 9.4], "r²SCAN+rVV10": [1.51, 1.51, 2.9, 5.6, 7.4], "optB88-vdW": [1.26, 1.26, 5.6, 7.8, 9.3], "RPBE": [0.37, 0.37, 13.0, 13.1, 13.1], "log10_prefactor": 18.9}], "H2*": [{"step": "H2* → H2(g)", "rev-vdW-DF2": [0.05, 0.05, 12.0, 12.0, 11.9], "r²SCAN+rVV10": [0.05, 0.05, 12.1, 12.0, 11.9], "optB88-vdW": [0.06, 0.06, 11.9, 11.9, 11.8], "RPBE": [-0.01, 0.0, 12.7, 12.5, 12.4], "log10_prefactor": 12.4}, {"step": "H2* → 2 H*", "rev-vdW-DF2": [-0.36, 0.49, 6.2, 6.9, 7.3], "r²SCAN+rVV10": [-0.34, 0.64, 4.6, 5.6, 6.2], "optB88-vdW": [-0.46, 0.47, 6.5, 7.1, 7.5], "RPBE": [-0.26, 0.63, 4.7, 5.7, 6.3], "bonds_at_the_saddle": "H–H 0.97 Å", "log10_prefactor": 11.2}], "dmap*": [{"step": "dmap* → CH3N(CH3)CH2C(CH3)O* + H*", "rev-vdW-DF2": [0.26, -2.3, 0.4, 2.4], "r²SCAN+rVV10": [0.34, 1.68, -3.0, -0.1, 1.9], "optB88-vdW": [0.18, -2.3, 0.4, 2.3], "RPBE": [0.37, 1.59, -2.0, 0.6, 2.5], "bonds_at_the_saddle": "C–H 2.02 Å", "log10_prefactor": 14.7}], "CH3*": [{"step": "CH3* → CH2* + H*", "rev-vdW-DF2": [0.47, 1.75, -4.9, -2.0, 0.1], "r²SCAN+rVV10": [0.65, 1.89, -6.4, -3.1, -0.9], "optB88-vdW": [0.37, 1.79, -5.3, -2.3, -0.1], "RPBE": [0.61, 1.88, -6.2, -3.0, -0.8], "bonds_at_the_saddle": "C–H 1.62 Å", "log10_prefactor": 13.5}, {"step": "CH3* → CH3(g)", "values": "as above"}]}, "the_precursor_alone": {"about": "One dose and purge of the precursor on the clean face at 400 °C, in rev-vdW-DF2's simulation.", "gases_given_off_less_taken_up_per_nm2": {"CH3N(CH3)CH2C(CH3)O(g)": 4600, "Cu(dmap)2(g)": -3500, "Hdmap(g)": 2400, "H2(g)": 1100, "CH3NCH2(g)": 2.9, "HCN(g)": 0.32, "CH3CCH(g)": 0.077}, "left_on_each_nm2": {"Cu*": 8.2, "O*": 3.2, "CHCC*": 3.1, "C*": 0.25}, "one_of_its_routes": "Cu(dmap)2(g) → Cu(s) + Hdmap(g) + CH3N(CH3)CH2C(CH3)O(g)", "steps": [{"step": "Cu(dmap)2(g) → Cu(dmap)2*", "values": "as above"}, {"step": "Cu(dmap)2* → Cu(dmap)* + dmap*", "values": "as above"}, {"step": "Cu(dmap)* → Cu* + dmap*", "values": "as above"}, {"step": "dmap* → CH3N(CH3)CH2C(CH3)O* + H*", "values": "as above"}, {"step": "dmap* + H* → Hdmap*", "rev-vdW-DF2": [1.08, 1.37, -1.3, 1.2, 2.9], "r²SCAN+rVV10": [0.96, 1.39, -1.6, 0.9, 2.7], "optB88-vdW": [1.26, 1.48, -2.6, 0.1, 2.0], "RPBE": [0.95, 1.37, -1.4, 1.1, 2.8], "bonds_at_the_saddle": "O–H 1.26 Å", "log10_prefactor": 13.2}, {"step": "Hdmap* → Hdmap(g)", "rev-vdW-DF2": [1.5, 1.5, 3.4, 6.0, 7.8], "r²SCAN+rVV10": [1.68, 1.68, 1.4, 4.4, 6.4], "optB88-vdW": [1.6, 1.6, 2.3, 5.1, 7.0], "RPBE": [0.24, 0.24, 13.0, 13.1, 13.1], "log10_prefactor": 19.1}, {"step": "CH3N(CH3)CH2C(CH3)O* → CH3N(CH3)CH2C(CH3)O(g)", "rev-vdW-DF2": [2.81, 2.81, -8.6, -3.6, -0.1], "r²SCAN+rVV10": [2.95, 2.95, -10.1, -4.8, -1.1], "optB88-vdW": [3.01, 3.01, -10.8, -5.4, -1.6], "RPBE": [1.32, 1.32, 7.3, 9.5, 11.1], "log10_prefactor": 21.1}, {"step": "Cu* → Cu(s)", "values": "as above"}]}, "by_thermodynamics": {"about": "Each reactant's most favourable overall reaction by itself or with the film, whatever its rate, among the calculated solids and this network's gases, by rev-vdW-DF2's free energy at 300 °C.", "Cu(dmap)2": {"reaction": "82/5 CuAl(s) + Cu(dmap)2(g) → 29/15 Cu9Al4(s) + 2/3 Al2O3(s) + 4/3 Al4C3(s) + 2 AlN(s) + 6 CH4(g)", "electronic energy, and free energy at 200, 300 and 400 °C with each gas at 1 bar, in eV": {"rev-vdW-DF2": [-16.67, -20.21, -20.8, -21.41], "r²SCAN+rVV10": [-18.02, -21.56, -22.15, -22.75], "optB88-vdW": [-17.95, -21.49, -22.09, -22.69], "RPBE": [-14.76, -18.3, -18.89, -19.49]}, "agreement": "The functionals agree on the sign at 300 °C, where they differ by up to 3.26 eV, or 16% of its mean size."}, "Al(CH3)3": {"reaction": "Al(CH3)3(g) → 1/4 Al4C3(s) + 9/4 CH4(g)", "electronic energy, and free energy at 200, 300 and 400 °C with each gas at 1 bar, in eV": {"rev-vdW-DF2": [-1.58, -1.92, -1.98, -2.05], "r²SCAN+rVV10": [-1.71, -2.04, -2.11, -2.17], "optB88-vdW": [-1.54, -1.87, -1.94, -2.01], "RPBE": [-1.28, -1.69, -1.75]}}, "H2": "none"}, "decomposition_in_the_gas": {"method": "Single points in Gaussian bases in our DFT code, on PBE0-D3(BJ) structures, for the single steps that a search with the learned potential OrbMol-v2 found likeliest. Saddles have transition-state theory's rates, and bonds that break without one a ceiling, from rejoining at every collision. The rates are for 10 Pa of the vapour in 100 Pa of N2, and are forward ones alone, so less is lost where the products rejoin. Surfaces, chains and routes of several steps aren't counted, and can be far faster. Against 5 measured rates of silanes' and aluminium alkyls' eliminations at high pressure, the rates were off by a mean factor of 18.1 in ωB97M-V, 19.8 in PBE0-D3(BJ) and 86.0 in r²SCAN-D4. As free-energy barriers, in ωB97M-V, 8 differences between them of over 0.2 eV (0.68 on average) were 29% off, and 100% had the right sign. So ωB97M-V missed our pass mark (tenfold, with differences under 50% off and 85% right in sign). No transition metal's rate was checked, nor the slowing at low pressure. These rates aren't in the simulation.", "Cu(dmap)2": {"fastest_at_400_°C": "Cu(dmap)2 → CuH(dmap) + CH3N(CH3)CH2C(CH3)O", "log10 of the calculated channels' forward rate per second at 200, 300 and 400 °C": {"ωB97M-V": [-3.4, -0.4, 1.7], "PBE0-D3(BJ)": [-2.5, 0.4, 2.4], "r²SCAN-D4": [-1.3, 1.3, 3.2], "ωB97M(2)": [-3.2, -0.2, 1.9]}}, "Al(CH3)3": {"fastest_at_400_°C": "Al(CH3)3 → Al(CH3)2 + CH3", "log10 of a ceiling on the calculated channels' forward rate per second at 200, 300 and 400 °C": {"ωB97M-V": [-21.6, -14.8, -9.9], "PBE0-D3(BJ)": [-18.9, -12.6, -8.1], "r²SCAN-D4": [-17.6, -11.4, -7.1], "ωB97M(2)": [-21.1, -14.3, -9.6], "CCSD(T)": [-20.3, -13.7, -9.0]}}, "H2": {"fastest_at_400_°C": "H2 → 2 H", "log10 of a ceiling on the calculated channels' forward rate per second at 200, 300 and 400 °C": {"ωB97M-V": [-39.8, -31.6, -25.8], "PBE0-D3(BJ)": [-38.0, -30.1, -24.5], "r²SCAN-D4": [-39.4, -31.3, -25.6], "ωB97M(2)": [-39.8, -31.6, -25.8], "CCSD(T)": [-40.2, -31.9, -26.1]}}}}, "simulated_growth": {"about": "Simulated every 25 °C. Growth is the metal's atoms a nm² in the last cycle, and counts from 0.15. It's unlimited, as in chemical vapour deposition, if it's over 30 or if a dose of the precursor by itself still deposits over a quarter as much after 200 to 1,900 s of it, on the shared steps, which lack any traps or routes that this cycle's add. That deposit may then still be changing, by tenfold or more. What one reactant deposits otherwise is named at about that share, and etching is a net loss of the metal. Such rates assume an endless supply of gas. Self-limited growth needn't be saturated, since the cycle may clear the residues that stop a reactant by itself. A window is where growth is self-limited, the metal's share of the deposit is within 9 at.% of the film's, the precursor doesn't go on depositing with its residues, and no foreign solid is named. One is named only if it's favoured at the end of every dose (in unlimited growth, of the precursor's), among the elements and the incomplete set of compounds, nearly all binary, that were calculated. The face also has to hold over one atom a nm² of each of its foreign elements, even if only in whole ligands, so a solid may be favoured within a window too. Of several, the one that gains most for each of its atoms is named, though another may be more stable. Where the cycles swing, and no solid passes that test in all of them, one that passes it in over half of them is named. Wherever growth passed those tests as self-limited, up to five cycles were also run with the precursor's dose 100 times as long, and likewise with that of any co-reactant with Al or Zn. The precursor's part of a deposit is its metal, and that co-reactant's is all the rest. Unless that part was then under 4.5 atoms a nm², or under 7.5 times the usual growth, whole runs followed with the dose 10 and 100 times as long, and one that swings gives its mean. A rise from one length to the next is steep if each usual dose's length adds over 0.15 atoms a nm², and over a quarter of the usual growth. Growth doesn't count as self-limited where that part passes 45 atoms a nm² (80 for the precursor on a metal, with a co-reactant of Si or B, or with one of Al or Zn where the precursor alone deposits under 0.15) with or after a steep rise, even if it then levels off. Where the hundredfold dose gave under 45, but over 13.5 and over 22.5 times the usual growth, a dose 1,000 times as long was run too, which counts only if its own rise is steep. All those runs start from the clean face, which a longer dose can poison sooner, so a rise can be missed. The amounts are given up to 400 °C, and not for the further runs. All four functionals put every checked deposition from a halide, a carbonyl or RuO4 too far uphill, by about half of its enthalpy's mean size, so a lack of growth, or etching, may be false even where they agree.", "doubt": "Any metal from the precursor by itself grows at this compound face's rates, though it would soon cover the face, so such growth may be false. As the precursor lands, a ligand already lets go of much of its hold on the metal, so its binding includes that, and its first barriers aren't those of the whole molecule. Whether a search finds such a form is partly chance, and can make similar precursors' binding differ by over 2 eV. The precursor's carbon has no sink in the model's main runs, so any that stays shuts the face, and limits the growth by assumption. A lack of deposition by the precursor alone, or a window's upper end, is therefore no sign that it's stable. In the other limit, if its carbon can also become graphite with no barrier, which may be too easy, the precursor alone first goes on depositing at 175 °C in rev-vdW-DF2. Only bare C atoms and chains become graphite, so any other fragments can jam the face, and delay that by over 100 K. At 125 °C in RPBE, where no growth is given, Cu starts to deposit within 200 more cycles, though perhaps not as the pure film. A functional was run so long at one temperature at most, so growth may start late at others too. In rev-vdW-DF2 at 375 to 400 °C a dose converts or removes nearly all of the main solid in the one layer within reach, so with a deeper reach it might go on. Near or below the simulated amounts of CH3* and O*, DFT's layers rebuild the face or react, so their saturation is unsure, and a real face may go on reacting.", "rev-vdW-DF2": {"outcomes": {"50 to 75 °C": "no growth of CuAl", "100 to 175 °C": "self-limited growth, off the film's composition, with solid C favoured", "200 to 350 °C": "unlimited growth, off the film's composition, with solid C favoured", "375 to 475 °C": "unlimited growth, off the film's composition, with solid C favoured; a dose converts or removes nearly all of the main solid within reach, so the amounts may depend on that assumed depth", "500 °C": "unlimited growth, off the film's composition, with solid C favoured", "525 to 650 °C": "unlimited growth, off the film's composition, with solid C favoured; a dose converts or removes nearly all of the main solid within reach, so the amounts may depend on that assumed depth"}, "°C": [100, 150, 200, 250, 300, 350, 400], "Cu in a cycle": [0.44, 1.8, 1.9, 4.4, 32, 210, 1200], "Al in a cycle": [0, 0.027, 0.03, 0.12, 3.4, 37, 260], "Cu from the precursor alone, with no sink for its carbon": [0, 0.046, 0.89, 2.9, 28, 220, 880], "Cu from the precursor alone, if its residues can form solids, and its carbon graphite, with no barrier": [0, 0.046, 0.89, 2.9, 29, 210, 870], "atoms from Al(CH3)3 alone, in one dose after a long exposure of the clean face": [0, 0, 0, -0.034, 0.027, 0.36, 3.6], "atoms a nm² in a cycle with longer doses of Cu(dmap)2": {"175 °C": {"times as long": [1, 10, 100], "Cu": [1.8, 3.0, 15], "Al": [0.029, 0.046, 0.14]}}, "still_changing_in_the_last_cycle": "200 °C", "earlier_cycles_that_did_grow_where_the_last_doesn't,_if_ten_or_more": {"50 °C": 12}, "C left in broken ligands by its first dose": [0, 0, 0, 4.3, 9.5, 9.6, 9.6], "at_75_°C_where_the_cycles_give_no_growth": {"left_on_each_nm2": {"Cu*": 8.1, "CH3*": 8.0}, "most_limiting_step": "CH3* → CH3(g), in the dose and purge of Cu(dmap)2. Its barrier on the bare face is 2.46 eV. Made ten times faster both ways, it raises the growth a few cycles later from 0.066 to 0.32, the most of 8 tried that pile up no residue. Over the last 20 of 200 more cycles the mean growth is 0.32 with that haste, and 0.066 without."}}, "r²SCAN+rVV10": {"outcomes": {"50 to 75 °C": "no growth of CuAl", "100 °C": "self-limited growth", "125 °C": "self-limited growth, off the film's composition", "150 to 175 °C": "self-limited growth, off the film's composition, with solid C favoured", "200 °C": "self-limited growth, off the film's composition, with solid C favoured; a dose converts or removes nearly all of the main solid within reach, so the amounts may depend on that assumed depth", "225 °C": "self-limited growth, off the film's composition, with solid C favoured", "250 °C": "growth, off the film's composition, with solid C favoured; a dose converts or removes nearly all of the main solid within reach, so the amounts may depend on that assumed depth; the deposit rises steeply with a longer dose of Cu(dmap)2, to several layers", "275 °C": "unlimited growth, off the film's composition, with solid C favoured; a dose converts or removes nearly all of the main solid within reach, so the amounts may depend on that assumed depth", "300 °C": "unlimited growth, off the film's composition, with solid C favoured", "325 to 400 °C": "unlimited growth, with solid C favoured", "425 to 450 °C": "unlimited growth, with solid C favoured; the co-reactant by itself, from the clean face, goes on depositing its own metal", "475 °C": "unlimited growth, with solid C favoured; a dose converts or removes nearly all of the main solid within reach, so the amounts may depend on that assumed depth; the co-reactant by itself, from the clean face, goes on depositing its own metal", "500 °C": "unlimited growth, with solid Al2O3 favoured; a dose converts or removes nearly all of the main solid within reach, so the amounts may depend on that assumed depth; the co-reactant by itself, from the clean face, goes on depositing its own metal", "525 to 550 °C": "unlimited growth, with solid Al2O3 favoured; a dose converts or removes nearly all of the main solid within reach, so the amounts may depend on that assumed depth", "575 to 625 °C": "unlimited growth, with solid C favoured; a dose converts or removes nearly all of the main solid within reach, so the amounts may depend on that assumed depth", "650 °C": "unlimited growth, with solid C favoured; the co-reactant by itself, from the clean face, goes on depositing its own metal"}, "°C": [100, 150, 200, 250, 300, 350, 400], "Cu in a cycle": [1.7, 2.1, 2.7, 3.5, 6.8, 51, 280], "Al in a cycle": [1.5, 0.33, 0.43, 1.5, 4.3, 49, 300], "Cu from the precursor alone, with no sink for its carbon": [0, 0.0072, 0.2, 0.73, 6.7, 51, 280], "Cu from the precursor alone, if its residues can form solids, and its carbon graphite, with no barrier": [0, 0.0072, 0.2, 0.73, 6.7, 51, 280], "atoms from Al(CH3)3 alone, in one dose after a long exposure of the clean face": [0, 0, 0, 0.04, 0.76, 8.7, 69], "atoms a nm² in a cycle with longer doses of Cu(dmap)2": {"225 °C": {"times as long": [1, 10, 100], "Cu": [3.3, 6.7, 46], "Al": [1.1, 2.0, 3.9]}, "250 °C": {"times as long": [1, 10, 100], "Cu": [3.5, 15, 130], "Al": [1.5, 5.9, 15]}}, "still_changing_in_the_last_cycle": "75 to 100 °C", "where_the_layer_swings_from_cycle_to_cycle_so_that_the_last_ones'_mean_is_given": "600 °C", "C left in broken ligands by its first dose": [0, 0, 0, 1.2, 8.8, 7.5, 7.3], "at_75_°C_where_the_cycles_give_no_growth": {"left_on_each_nm2": {"dmap*": 4.0, "AlH2(dmap)*": 1.1, "Al(dmap)*": 0.98, "Cu*": 0.8}, "most_limiting_step": "H2* → 2 H*, in the dose and purge of H2. Its barrier on the bare face is 0.64 eV. Made ten times faster both ways, it raises the growth a few cycles later from -0.0027 to 0.031, the most of 4 tried that pile up no residue. Over the last 20 of 200 more cycles the mean growth is 0.054 with that haste, and 0.026 without."}}, "optB88-vdW": {"outcomes": {"50 to 75 °C": "no growth of CuAl", "100 to 175 °C": "self-limited growth, off the film's composition, with solid C favoured", "200 to 325 °C": "unlimited growth, off the film's composition, with solid C favoured", "350 to 500 °C": "unlimited growth, off the film's composition, with solid C favoured; a dose converts or removes nearly all of the main solid within reach, so the amounts may depend on that assumed depth", "525 °C": "unlimited growth, off the film's composition, with solid C favoured", "550 to 600 °C": "unlimited growth, off the film's composition, with solid C favoured; a dose converts or removes nearly all of the main solid within reach, so the amounts may depend on that assumed depth", "625 to 650 °C": "unlimited growth, off the film's composition, with solid C favoured"}, "°C": [100, 150, 200, 250, 300, 350, 400], "Cu in a cycle": [0.8, 2.1, 2.3, 2.4, 22, 150, 860], "Al in a cycle": [0, 0.012, 0.018, 0.042, 2.0, 24, 180], "Cu from the precursor alone, with no sink for its carbon": [0, 0, 0.76, 1.5, 10, 130, 710], "Cu from the precursor alone, if its residues can form solids, and its carbon graphite, with no barrier": [0, 0, 0.76, 1.5, 10, 130, 710], "atoms from Al(CH3)3 alone, in one dose after a long exposure of the clean face": [0, 0, 0, -0.022, 0, 0.28, 2.8], "still_changing_in_the_last_cycle": "225 °C", "earlier_cycles_that_did_grow_where_the_last_doesn't,_if_ten_or_more": {"75 °C": 12}, "C left in broken ligands by its first dose": [0, 0, 0, 4.0, 9.8, 9.6, 9.7], "at_75_°C_where_the_cycles_give_no_growth": {"left_on_each_nm2": {"Cu*": 8.1, "CH3*": 7.8, "H*": 0.3}, "most_limiting_step": "CH3* → CH3(g), in the dose and purge of Cu(dmap)2. Its barrier on the bare face is 2.50 eV. Made ten times faster both ways, it raises the growth a few cycles later from 0.15 to 0.65, the most of 6 tried that pile up no residue. Over the last 20 of 200 more cycles the mean growth is 0.65 with that haste, and 0.15 without."}}, "RPBE": {"outcomes": {"50 to 125 °C": "no growth of CuAl", "150 to 175 °C": "self-limited growth, off the film's composition, with solid C favoured", "200 to 425 °C": "unlimited growth, off the film's composition, with solid C favoured", "450 to 600 °C": "unlimited growth, off the film's composition", "625 to 650 °C": "unlimited growth, off the film's composition, with solid C favoured"}, "°C": [100, 150, 200, 250, 300, 350, 400], "Cu in a cycle": [-0.021, 1.3, 1.6, 6.5, 77, 590, 2800], "Al in a cycle": [-0.022, 0.043, 0.058, 1.3, 27, 220, 1100], "Cu from the precursor alone, with no sink for its carbon": [0, 0, 0.5, 7.1, 82, 650, 3600], "Cu from the precursor alone, if its residues can form solids, and its carbon graphite, with no barrier": [0, 0, 0.5, 7.1, 82, 650, 3600], "atoms from Al(CH3)3 alone, in one dose after a long exposure of the clean face": [0, 0, 0, 0.013, 0.27, 3.4, 28], "still_changing_in_the_last_cycle": "125 °C", "where_the_film_loses_almost_only_Al,_which_can't_last": "75 °C", "C left in broken ligands by its first dose": [0, 0, 0, 0, 0, 0, 0], "at_125_°C_where_the_cycles_give_no_growth": {"left_on_each_nm2": {"Cu*": 8.1, "Al(dmap)*": 2.5, "Cu(dmap)*": 1.6, "dmap*": 0.75}, "Cu in a cycle, as the mean of the last 20 of 200 more": 1.2, "most_limiting_step": "None was confirmed. Making dmap* → CH3N(CH3)CH2C(CH3)O* + H* ten times faster both ways raises the growth a few cycles later from 0.12 to 2, the most of 13 tried that pile up no residue, but that gain fades. Over the last 20 of 200 more cycles the mean growth is 1.2 with that haste, and 1.2 without. No other step was followed so long."}}, "rev-vdW-DF2, if every adsorbate crowds every other": {"50 to 175 °C": "no growth of CuAl", "200 to 225 °C": "no growth of CuAl, with solid Al2O3 favoured", "250 °C": "self-limited growth, off the film's composition, with solid C favoured", "275 to 350 °C": "unlimited growth, off the film's composition, with solid C favoured", "375 °C": "unlimited growth, with solid C favoured", "400 to 450 °C": "unlimited growth, with solid C favoured; a dose converts or removes nearly all of the main solid within reach, so the amounts may depend on that assumed depth", "475 °C": "unlimited growth, off the film's composition, with solid C favoured", "500 to 525 °C": "unlimited growth, off the film's composition, with solid Al2O3 favoured; a dose converts or removes nearly all of the main solid within reach, so the amounts may depend on that assumed depth", "550 to 575 °C": "unlimited growth, off the film's composition; a dose converts or removes nearly all of the main solid within reach, so the amounts may depend on that assumed depth", "600 to 650 °C": "unlimited growth, off the film's composition"}}, "one_simulated_cycle": {"about": "Cycle 100 of rev-vdW-DF2's simulation at 150 °C, on each nm². Only the largest amounts are given.", "doses": [{"dose": "Cu(dmap)2", "gases_given_off_less_taken_up": {"CH3(g)": 3.6, "Cu(dmap)2(g)": -1.8, "Hdmap(g)": 0.041, "CH3N(CH3)CH2C(CH3)O(g)": 0.041, "Al(CH3)3(g)": 0.031, "Al(dmap)(CH3)2(g)": 0.013}, "left_after_its_purge": {"Cu*": 8.1, "dmap*": 3.3, "Al(dmap)(CH3)2*": 0.18, "CH2*": 0.068}, "change_in_solids": {"Cu(s)": 2.4, "Cu3Al(s)": -0.15}}, {"dose": "Al(CH3)3", "gases_given_off_less_taken_up": {"Al(CH3)3(g)": -3.6, "Al(dmap)(CH3)2(g)": 3.5}, "left_after_its_purge": {"Cu*": 8.1, "CH3*": 4.1, "CH2*": 0.068}, "change_in_solids": {"Cu(s)": -0.71, "Cu3Al(s)": 0.17, "Cu9Al4(s)": 0.02}}, {"dose": "H2", "gases_given_off_less_taken_up": {}, "left_after_its_purge": {"Cu*": 8.1, "CH3*": 4.1, "CH2*": 0.068}, "change_in_solids": {}}]}, "simulated_window_up_to_400_°C": {"rev-vdW-DF2": "none", "r²SCAN+rVV10": "100 °C", "optB88-vdW": "none", "RPBE": "none", "agreement": "The functionals disagree on whether there is one.", "rev-vdW-DF2, if every adsorbate crowds every other": "none", "what the precursor's own deposition leaves of each window if its carbon can also become graphite with no barrier": {"r²SCAN+rVV10": "100 °C"}, "self-limited growth, without the window's other conditions": {"rev-vdW-DF2": "100 to 175 °C", "r²SCAN+rVV10": "100 to 225 °C", "optB88-vdW": "100 to 175 °C", "RPBE": "150 to 175 °C"}}}